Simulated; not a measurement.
{"property": "capture of carriers at a defect's level", "host": "rutile GeO₂", "formula": "GeO2", "space_group": "P4_2/mnm", "defect": "Pd on a site of Ge", "symbol": "Pd_Ge", "level": "(0/-1)", "series": ["Capture at the levels of Pd_Ge in rutile GeO₂", "Capture at the (0/-1) level of Pd_Ge in rutile GeO₂, alone and with a neighbouring defect", "Capture at the (0/-1) level of defects on a site of Ge in rutile GeO₂", "Capture at the (0/-1) level of Pd on a cation's site, in several hosts"], "method": "Every value is calculated by DFT, and not measured, in our plane-wave PAW DFT code. Each is under its method's name: the screened hybrid HSE06; DD-r²SCAN, which is r²SCAN with a share of 1/ε∞ = 0.249 of unscreened exact exchange; the middle-range hybrid HISS; or plain r²SCAN, whose gap is too narrow. The cell has 144 sites, on r²SCAN's lattice, with one mean-value k-point and smooth cutoffs centred on 510 eV (HSE06 and HISS) and 540 eV (DD-r²SCAN and r²SCAN). Each charge's start came from a search of many sites, shapes and spins in r²SCAN and HSE06. HSE06 relaxed those starts. To find two states that a downhill path joins, one charge's structure is then given the other charge and relaxed. Each method relaxed both states at those spins, and followed each along the line through the minima, with closed shells kept unpolarised. Lower electronic states were searched for at both minima's structures, and not at the other points. The points take a looser SCF tolerance than the default, which moved a test's energy by under 0.2 meV. Where the carrier leaves its orbital on the defect, the difference of the two curves is extended as a straight line. Levels have Kumagai and Oba's correction (Phys. Rev. B 89, 195205), and count from that method's own band edges. The ions beyond the cell are added, as a second vibration that a point charge displaces, to the relaxation energies, Huang–Rhys factors, light, barriers and cross-sections. Cross-sections follow Alkauskas, Yan and Van de Walle (Phys. Rev. B 90, 075202), on each method's anharmonic curves. All take HSE06's electron–phonon coupling with the bands within 26 meV of the edge, uncorrected for the cell's charge, and a point charge's Sommerfeld factor at HSE06's harmonic mean mass. That analysis is by our own code. There is no spin–orbit coupling, dispersion term, vibrational entropy or narrowing of the gap by vibrations.", "lab_check": {"result": "This kind missed most of the marks that were set before it was compared with measurements. Only its levels passed. The figures are HSE06's, mostly for Si, Ge and GaN, and no gate oxide or silicon nitride was checked.", "levels": "Passed in HSE06 and DD-r²SCAN, and missed in the other two. 55 of 57 were found, and missed by 0.13 eV on average (10% of the gap), and by up to 0.67. DD-r²SCAN's missed by 0.13, HISS's by 0.18 and r²SCAN's by 0.28. Differences within a host missed by 0.14 eV, which is 90% of their mean size, though those over 0.2 eV had the right sign in 93% of pairs. The only three in oxides (Ga₂O₃ and ZnO) were all about 0.4 eV too shallow (34 to 71% of their depth). HSE06's gaps of GaN and AlN are 8% too narrow, and the other hybrids' 5 to 16% too wide. Oxides' gaps may be further off.", "relaxation_energies": "Missed. 20 were too large by 0.17 eV on average (53% of the measured mean), as an offset and not a factor, and the other hybrids' were larger still. In GaN about 0.07 eV of that comes from how the measured ones are defined. Changes within a host were good to 28%, and those over 0.1 eV had the right sign in 96% of pairs. Ten phonon energies were 37% too low, largely as they leave out the ions beyond the cell.", "light": "Missed. All 16 energies were too low, by 0.45 eV on average (17%; DD-r²SCAN's missed by 12% and HISS's by 11%) and by up to 1.3 in ZnO, though changes over 0.2 eV within a host all had the right sign. Ten widths in GaN were within 11% on average, but their order was unreliable.", "cross_sections": "Missed badly. 30 of 44 got a value. The 16 that release under three times their relaxation energy were off by a median factor of 10, and by up to 10⁵. The other 14 were off by a median factor of about 6,000, and by up to 10¹⁰ or more, nearly all too low, as were all 7 at attractive centres.", "barriers": "Missed. The cross-sections' own had a value for only 11, which missed by 0.02 eV on average, or as much as their size. Of the 16 classical barriers on the curves, 8 were under 0.1 eV, and the rest were 0.12 to 2.3 eV. So a high barrier or a small cross-section here doesn't show that the real capture is slow."}, "known_error": "A random sample, of 69 levels of 25 defects, was repeated in HSE06 in a cell about twice as large, at one k-point. In gaps over 2 eV the levels moved by 0.3% of the gap on average, the relaxation energies by 1.5% of their mean and the barriers by 5% of theirs. In narrower gaps those were 1.3%, 7% and 27%, the last mostly in a few cases. Cross-sections typically moved under twofold, but at worst by over 10⁵ (in Ge). By the later, fuller set of those repeats, about one in nine distances between the minima, and one in seven Huang–Rhys factors, moved by 10% or more. Searching 26 crossings in all coordinates changed their barriers by about 20% of their mean, and lowered 5 by over 0.1 eV. In a small cell, VASP's HSE06 repeated 172 sums of the two relaxation energies to 0.3% of their mean in the wider gaps, and to 0.5% in the narrower. In one more it ended in another electronic state, and was 55% higher. A barrier that rests on an extended curve is rough. Searching 47 defects again, with three times the random moves, found a state that was over 0.1 eV lower at 5 of their 154 stable charges (3%), all in oxides.", "definitions": "Q is the mass-weighted distance along the straight line from the higher charge's minimum (x = 0) to the lower's (x = 1). A charge's relaxation energy is its energy at the other's structure above its own minimum. Its phonon energy is from the cell's curvature along Q about that minimum, and its Huang–Rhys factor counts the phonons in its relaxation. A barrier on the curves is the least classical energy at which the two states meet, with the carrier at its band's edge. Tunnelling or a crossing off the line can make a real activation energy far lower, and a repulsive centre's field adds to it. Marcus's is (released − λ)²/4λ, for the mean relaxation energy λ, where the two are within twofold. A capture is inverted if it releases more than the final charge's relaxation energy. Light's energies are vertical ones, between the level and that band's edge. They're given where they lie in the gap and both charges keep the carrier on the defect, and don't show that it glows. A width is at half height, for a Gaussian. It takes one vibration along the line for all those in the cell, and so is narrower than they would give wherever soft and stiff ones both take part. A cross-section is for direct capture by many phonons alone, into one final structure, and is the coefficient over √(3kT/m), with the density-of-states mass. It leaves out capture through excited or hydrogen-like states, other vibrations, Auger capture and light, so a real one can be far larger. The carrier is taken to be in its band, though many oxides trap holes by themselves. A host's atom between the sites, with an empty site beside it, has sometimes just swung aside by about 1 Å, with its bonds whole. A small v is a vacancy.", "band_gap_eV": {"HSE06": 3.77, "DD-r²SCAN": 5.0, "HISS": 5.04, "r²SCAN": 2.5}, "level_above_valence_band_eV": {"HSE06": 2.9, "DD-r²SCAN": 3.29, "HISS": 3.27, "r²SCAN": 2.22}, "distance_between_the_minima_u½Å": {"HSE06": 1.2, "DD-r²SCAN": 1.23, "HISS": 1.26, "r²SCAN": 1.12}, "longest_move_of_an_atom_Å": {"HSE06": 0.13, "DD-r²SCAN": 0.13, "HISS": 0.14, "r²SCAN": 0.12}, "part_of_each_relaxation_energy_from_ions_beyond_the_cell_eV": 0.32, "states": [{"charge": 0, "net_spin_μB": 0, "structure_in_HSE06": "One Pd lies on a 6-fold site of Ge, with 6 O at 1.95 Å.", "relaxation_energy_eV": {"HSE06": 1.05, "DD-r²SCAN": 1.1, "HISS": 1.16, "r²SCAN": 0.95}, "phonon_energy_meV": {"HSE06": 67, "DD-r²SCAN": 67, "HISS": 69, "r²SCAN": 66}, "Huang_Rhys_factor": {"HSE06": 14.0, "DD-r²SCAN": 15.0, "HISS": 16.0, "r²SCAN": 13.0}}, {"charge": -1, "net_spin_μB": 1, "structure_in_HSE06": "One Pd lies on a 6-fold site of Ge, with 6 O at 1.98 to 2.08 Å.", "relaxation_energy_eV": {"HSE06": 1.11, "DD-r²SCAN": 1.17, "HISS": 1.23, "r²SCAN": 0.97}, "phonon_energy_meV": {"HSE06": 67, "DD-r²SCAN": 68, "HISS": 68, "r²SCAN": 66}, "Huang_Rhys_factor": {"HSE06": 15.0, "DD-r²SCAN": 16.0, "HISS": 17.0, "r²SCAN": 13.0}}], "electron_capture": {"reaction": "Pd_Ge(0) + e⁻ → Pd_Ge(-1)", "centre": "neutral", "energy_released_eV": {"HSE06": 0.88, "DD-r²SCAN": 1.71, "HISS": 1.77, "r²SCAN": 0.28}, "barrier_rests_on_an_extended_curve_in": "DD-r²SCAN and HISS", "barrier_on_the_curves_eV": {"HSE06": 0.01, "DD-r²SCAN": 0.06, "HISS": 0.06}, "Marcus's_barrier_eV": {"HSE06": 0.01, "DD-r²SCAN": 0.07, "HISS": 0.07, "r²SCAN": 0.12}, "emitted_light_eV": {"DD-r²SCAN": 0.54, "HISS": 0.54}, "absorbed_light_that_frees_the_carrier_eV": {"HSE06": 1.93, "DD-r²SCAN": 2.81, "HISS": 2.93, "r²SCAN": 1.23}, "direct_multiphonon_cross_section_at_300_K_cm²": {"HSE06": 1.4e-15, "DD-r²SCAN": 7.3e-16, "HISS": 7.9e-16, "r²SCAN": 3.2e-17}, "its_range_among_the_hybrids_in_decades": 0.3, "in_HSE06": {"coupling_eV_per_u½Å": 0.044, "coupling_taken_at": "Pd_Ge(-1)", "Sommerfeld_factor_at_300_K": 1.0, "coefficient_at_300_K_cm³_per_s": 3.1e-08, "cross_section_cm²": {"150 K": 2.1e-15, "450 K": 1.1e-15}, "its_activation_energy_near_300_K_eV": -0.02}}, "hole_capture": {"reaction": "Pd_Ge(-1) + h⁺ → Pd_Ge(0)", "centre": "attractive", "energy_released_eV": {"HSE06": 2.9, "DD-r²SCAN": 3.29, "HISS": 3.27, "r²SCAN": 2.22}, "Marcus's_barrier_eV": {"HSE06": 0.76, "DD-r²SCAN": 1.02, "HISS": 0.89, "r²SCAN": 0.41}, "emitted_light_eV": {"HSE06": 1.84, "DD-r²SCAN": 2.19, "HISS": 2.1, "r²SCAN": 1.27}, "its_width_at_0_K_eV": {"HSE06": 0.64, "DD-r²SCAN": 0.65, "HISS": 0.67, "r²SCAN": 0.61}, "absorbed_light_that_frees_the_carrier_eV": {"DD-r²SCAN": 4.46, "HISS": 4.5}, "doubts_on_the_cross_section": "The coupling along the line is very weak, as it is where symmetry forbids it, so other vibrations, or a band just past the edge, may carry the capture. An attractive centre often captures much faster through its hydrogen-like states.", "direct_multiphonon_cross_section_at_300_K_cm²": {"HSE06": "under 1e-24", "DD-r²SCAN": "under 1e-24", "HISS": "under 1e-24", "r²SCAN": "under 1e-24"}, "in_HSE06": {"coupling_eV_per_u½Å": 0.0, "coupling_taken_at": "Pd_Ge(0)", "Sommerfeld_factor_at_300_K": 14.0}}, "agreement_between_methods": {"the_level_lies": {"in the gap's upper half": "HSE06, DD-r²SCAN, HISS and r²SCAN"}, "the_lower_barrier_on_the_curves_is": {"the electron's": "HSE06, DD-r²SCAN, HISS and r²SCAN"}, "the_electron's_capture_is": {"not inverted": "HSE06 and r²SCAN", "inverted": "DD-r²SCAN and HISS"}, "the_hole's_capture_is": {"inverted": "HSE06, DD-r²SCAN, HISS and r²SCAN"}, "range_of_λ_among_the_hybrids_as_percent_of_its_mean": 10}, "atoms_in_HSE06": {"orbital_that_takes_the_carrier": "By Löwdin's projections at x = 0.5 and one k-point, which can make like atoms differ, it has 48% on Pd1 (mostly d), 13% on O5 (mostly p) and 13% on O6 (mostly p), and 1% on the half of the atoms that is furthest from the defect.", "bonds_and_near_distances_that_change_most_Å_from_0_to_-1": ["O5–Pd1 1.951 → 2.078", "O6–Pd1 1.951 → 2.078", "O7–Ge3 1.909 → 1.834", "O8–Ge3 1.909 → 1.834", "O5–Ge2 1.868 → 1.797", "O5–Ge1 1.868 → 1.797"], "columns": "atom | place at x = 0, in Å from the defect's middle | move to x = 1, in Å | moments at x = 0 and 1, in μB | Bader charges likewise", "nearest_atoms": ["Pd1 | 0.00 0.00 0.00 | 0.00 0.00 0.00 | 0.00 0.65 | 1.67 1.46", "O1 | 0.87 0.87 1.51 | 0.01 0.01 0.02 | 0.00 0.02 | -1.16 -1.21", "O2 | -0.87 -0.87 -1.51 | -0.01 -0.01 -0.02 | 0.00 0.02 | -1.16 -1.21", "O3 | 0.87 0.87 -1.51 | 0.01 0.01 -0.02 | 0.00 0.02 | -1.16 -1.21", "O4 | -0.87 -0.87 1.51 | -0.01 -0.01 0.02 | 0.00 0.02 | -1.16 -1.21", "O5 | 1.38 -1.38 0.00 | 0.09 -0.09 0.00 | 0.00 0.10 | -1.17 -1.25", "O6 | -1.38 1.38 0.00 | -0.09 0.09 0.00 | 0.00 0.10 | -1.17 -1.25", "Ge1 | 2.21 -2.21 -1.45 | 0.02 -0.02 0.01 | 0.00 0.01 | 2.64 2.63", "Ge2 | 2.21 -2.21 1.45 | 0.02 -0.02 -0.01 | 0.00 0.01 | 2.64 2.63", "O7 | 3.06 -3.06 0.00 | 0.05 -0.05 0.00 | 0.00 0.01 | -1.31 -1.33", "O8 | 5.76 -5.76 0.00 | -0.05 0.05 0.00 | 0.00 0.01 | -1.31 -1.33", "Ge3 | 4.41 -4.41 0.00 | 0.00 0.00 0.00 | 0.00 0.00 | 2.64 2.64"]}, "curves_in_HSE06": {"columns": "x | Q in u½Å | the cell's energy in eV above its own minimum, of Pd_Ge(0) | of Pd_Ge(-1). Brackets mark a point that the curve leaves out, as one charge's electrons are changing their state there or before it, and a dash one that wasn't obtained.", "points": ["-1.71 | -2.05 | 2.625 | –", "-1.28 | -1.54 | 1.419 | –", "-0.86 | -1.04 | 0.614 | –", "-0.43 | -0.52 | 0.148 | (1.480)", "0.00 | 0.00 | 0.000 | 0.782", "0.25 | 0.30 | 0.048 | 0.437", "0.50 | 0.60 | 0.188 | 0.193", "0.75 | 0.90 | 0.416 | 0.048", "1.00 | 1.20 | 0.731 | 0.000", "1.43 | 1.71 | 1.460 | 0.139", "1.89 | 2.26 | 2.516 | 0.600", "2.35 | 2.82 | 3.873 | 1.402", "2.84 | 3.41 | 5.592 | 2.604"]}, "host_crystal": {"primitive_cell_Å": ["0.0000 0.0000 2.8701", "4.4116 0.0000 0.0000", "0.0000 4.4116 0.0000"], "supercell_matrix": [[3, 0, 2], [-3, 2, 0], [-3, 0, 2]], "nearest_image_Å": 12.3, "means_over_directions_in_r²SCAN": {"optical_permittivity": 4.02, "static_permittivity": 13.1, "mean_longitudinal_optical_phonon_meV": 91}, "masses_of_one_band_and_valley_in_HSE06": {"electron": {"density_of_states": 0.27, "harmonic_mean": 0.27}, "hole": {"density_of_states": 1.3, "harmonic_mean": 1.3}}}, "run_times": ["HSE06 relaxation and search for lower electronic states in our DFT code, 3 runs (144 atoms): 18 to 32 s each on one H100.", "HSE06 in our DFT code: both charges' relaxations, the points of both curves, and the searches for lower electronic states (144 atoms): 143 s on one H100.", "HSE06 relaxation of the perfect supercell, and band edges in the primitive cell, in our DFT code (144 atoms): 15 s on one H100.", "HSE06 electron–phonon couplings with the band edges in our DFT code (144 atoms): 112 s on one H100.", "DD-r²SCAN in our DFT code: both charges' relaxations, the points of both curves, and the searches for lower electronic states (144 atoms): 199 s on one H100.", "DD-r²SCAN relaxation of the perfect supercell, and band edges in the primitive cell, in our DFT code (144 atoms): 16 s on one H100.", "HISS in our DFT code: both charges' relaxations, the points of both curves, and the searches for lower electronic states (144 atoms): 183 s on one H100.", "HISS relaxation of the perfect supercell, and band edges in the primitive cell, in our DFT code (144 atoms): 26 s on one H100.", "r²SCAN in our DFT code: both charges' relaxations, the points of both curves, and the searches for lower electronic states (144 atoms): 701 s on 32 vCPUs (AMD EPYC 9755).", "r²SCAN relaxation of the perfect supercell, and band edges in the primitive cell, in our DFT code (144 atoms): 33 s on 32 vCPUs (Intel Xeon)."]}